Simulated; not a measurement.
{"formula": "MgSO4", "space_group": "Cmcm", "property": "orbital make-up of the electronic states", "method": {"name": "r²SCAN, with Löwdin's projections of the states", "program": "our DFT code", "known_error": "In our tests on 61 crystals, our DFT code and VASP agreed within 0.05 eV on a centre and 1 point on a share nine times in ten, but another choice of orbitals often changes a share by 10 to 60% of itself, and typically moves a centre by 0.1 eV, or by 0.3 for an early metal's d and 0.7 for a metal's p."}, "notes": ["Our DFT code projects the states on free atoms' orbitals, made orthogonal by Löwdin's method, and our own script averages over energy, so counts and shares are approximate.", "A shell's centre is the mean energy of the middle 80% of its filled states, over all its element's atoms, and its marks are the means around their 10% and 90% points. Its count includes its share of the bonds, so a formally empty shell has one too.", "What a shell has below the lowest energy that is counted, as in the 2s bands of N, O and F, is left out, so its count can be short.", "Energies are from the valence-band top, and states are counted down to −12 eV. A shell may have gaps between its marks, so its centre is a mean and needn't be a level. Weight in a distant band can pull a mark far out, and the centre too.", "The shares of the highest filled and the lowest empty state are means over any states that are degenerate with them. Those within 0.3 eV can differ, since a flatter band nearby can outweigh that state.", "The remaining notes are on the crystal's structure and ground state.", "The gap in r²SCAN is typically 20 to 30% too narrow, by our tests."], "caution": "Some of these results are doubtful; see the notes after them.", "values": {"filled_shells": {"S 3p": {"electrons_per_atom": 1.2, "centre_eV": -6.34, "lower_mark_eV": -7.0, "upper_mark_eV": -3.8}, "O 2p": {"electrons_per_atom": 5.0, "centre_eV": -3.04, "lower_mark_eV": -7.1, "upper_mark_eV": -0.5}}, "shares_within_0.3_eV_of_the_valence_band_top_percent": {"O 2p": 99, "the rest": 1}, "shares_within_0.3_eV_of_the_conduction_band_bottom_percent": {"O 2p": 5, "S 3p": 3, "the rest": 92}, "shares_of_the_highest_filled_state_percent": {"O 2p": 99, "the rest": 1}, "shares_of_the_lowest_empty_state_percent": {"O 2p": 4, "S 3p": 3, "the rest": 94}}, "structure": {"cell": {"a": 5.183, "b": 7.9, "c": 6.464}, "sites": [["Mg", "4a", 0, 0, 0], ["S", "4c", 0, 0.3509, 0.25], ["O", "8f", 0, 0.2492, 0.0622], ["O", "8g", 0.2346, 0.4622, 0.25]], "relaxed_in": "r²SCAN", "starting_structure": "a measured one from the Crystallography Open Database"}, "ground_state": {"method": "r²SCAN", "program": "our DFT code", "energy_above_hull_meV_per_atom": 0, "magnetic_order": "none"}, "notes_on_the_results": {"notes": ["The rest of the states lies in shells that aren't named, such as most elements' outer s, or in no orbital, as between the atoms. At the conduction-band bottom it is so large that the named shells are a poor description. Most metals' empty p shells aren't projected on, so their neighbours' counts and shares take in part of that weight."]}, "run_times": {"this_property": ["Our DFT code, r²SCAN single point with density of states (12 atoms, 144 k-points, 1,521-point k-mesh for the density of states): 13 s on 16 vCPUs (AMD EPYC)."]}}